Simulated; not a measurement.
{"material": "amorphous SiO₂/largely crystalline HfO₂ with an oxide layer of Ti, at 3.6×10¹⁴ cations/cm²", "family": "thinner and thicker dipole layers between amorphous silica and largely crystalline hafnia", "design": {"dopant": "Ti", "codopant": null, "share": 50, "cations": 4}, "added_cations_1e14_per_cm2": {"Ti": 3.63}, "method": "Learned potentials made this structure. NEP89 quenched the two films, and PET-MAD relaxed them, and then, with every mass set to 25 u, melted the middle of the stack at 5000 K, held it at 3200 K for 4.5 ps, cooled it to 1400 K in 9 ps and then to 100 K, and relaxed it. r²SCAN at 500 eV (PAW, Γ point, dipole correction) then relaxed it for up to 12 steps, towards 0.12 eV/Å. Atoms tagged 0 stayed where the potentials put them, and those tagged 2 moved as one body. The undoped stacks' and crystalline oxides' values were calculated beforehand in the DFT code, with the same PAW files. A threshold shift is the vacuum step of a blank, which is the same stack with a layer of HfO₂, less this stack's. The blank's layer has as many cations as this one. What HSE06 adds to the blank is taken from a blank with eight. No cell was tested for whether bonds still join the silica to the hafnia.", "check_against_measurements": "At this dose the method failed its check. With La, Al and Y, mean shifts from the blank were 0.165 V off, where predicting no shift gives 0.166, though the three came out in the measured order. From the stack with no layer, which wasn't the check's zero, they were 0.05 V off. The measured values were interpolated or scaled from other doses, and the other elements and quantities are unchecked at this one. Measured with Ti alone, in other stacks: about +0.25 V for 1 nm of its oxide (Maeng et al., Applied Physics Letters 96, 082905, 2010).", "limits": "There is no silicon channel, gate metal or fixed charge, and the layer was put at the interface by hand. The potentials have no explicit long-range electrostatics. PET-MAD's energies favour large dipoles more than r²SCAN's do, so it probably exaggerates differences between layers. The slab's free faces can set its gap. The melt's height is fixed by an assumed volume for each oxide, which the added thickness mostly repeats.", "note": "This is one small glass. Its step scatters from glass to glass by 0.6 to 1.2 V, depending on the layer, so only the mean of many is a prediction. A state's shares are as the DFT code divides it among the atoms, and another division would give other shares.", "zero_of_the_shifts": "The blank only adds HfO₂ to HfO₂, which should shift nothing, yet its vacuum step lies 0.21 ± 0.05 V from that of the stack with no layer, for an unknown cause. So the zero of these shifts is unsure by about that much, and those from the blank were mostly more negative than the measured ones. This layer's mean shift is negative from the blank and positive from the stack with no layer, so the calculation doesn't show which way it moves a threshold.", "threshold_shift_of_all_cells_V": {"mean": -0.083, "standard_error": 0.065, "cells": 126, "mean_from_the_stack_with_no_layer": 0.122}, "r2SCAN": {"vacuum_step_hafnia_less_silica_eV": -0.785, "slab_gap_eV": 3.068, "highest_filled_state_shares": {"O": 0.94, "Si": 0.0, "Hf": 0.06, "Ti": 0.0}, "lowest_empty_state_shares": {"O": 0.19, "Si": 0.01, "Hf": 0.02, "Ti": 0.78}, "threshold_shift_V": 0.093, "largest_force_left_eV_per_angstrom": 0.585, "dopants": {"Ti": {"effective_coordination_number": 4.39, "oxygen_bond_angstrom": 1.872, "share_of_its_oxygens_on_Si": 0.5, "share_of_its_oxygens_on_Hf": 0.62}}, "Si_O_Si_bridges": 42, "oxygens_on_one_Si": 12, "O_O_bonds": 0}, "structure_from_the_learned_potentials": {"cell_angstrom": [10.5, 10.5, 28.0], "elements": "O Si O O Si O O O O O O O Si Si O O Si Si O O Si O O O O O O Si Si O Si Si O Si Si Si O Si O O O Si Si O O O O O Si Si O O Si Si O O O O O O Si O O O O Si O O O O Si O O O O Hf O O Hf O O O O O O O Hf O O O O O O Hf O O O O Hf O O O Hf Hf O O Hf Hf O O O O O O O O Hf O Hf O Hf Hf O Hf O Hf O Hf O Hf Hf O Hf O O Hf O Hf Hf O O Hf O Hf O O O O Ti O Ti O Ti O Ti O", "tags": "111010100010011100000100100111111011000101011111000100100001010010110010122222112211112221212122112212111122211111121222122221212111212122211211111111111111", "positions_angstrom": [[4.393, 3.588, 10.446], [2.232, 6.482, 11.433], [3.525, 1.401, 11.775], [10.174, 3.996, 5.374], [4.791, 2.34, 11.365], [6.128, 1.006, 5.851], [5.813, 1.422, 10.456], [4.032, 7.667, 8.475], [0.287, 7.834, 7.689], [8.171, 8.088, 8.039], [2.541, 9.727, 13.093], [9.475, 1.37, 5.765], [5.433, 10.312, 6.746], [3.07, 4.025, 9.633], [9.679, 9.095, 10.002], [9.167, 0.286, 11.861], [9.619, 8.668, 8.439], [2.504, 10.096, 7.007], [2.319, 4.42, 5.752], [2.261, 8.677, 6.205], [0.765, 8.012, 6.145], [6.936, 6.852, 10.111], [1.303, 0.606, 6.634], [10.314, 9.224, 5.534], [8.744, 6.675, 12.12], [5.412, 8.695, 6.428], [7.575, 3.194, 5.675], [3.339, 6.407, 14.364], [3.769, 10.31, 12.152], [6.208, 3.092, 17.674], [7.296, 7.201, 11.641], [9.392, 0.213, 10.25], [10.165, 3.937, 9.932], [4.936, 7.294, 7.171], [6.172, 6.303, 14.138], [0.535, 2.635, 10.426], [6.409, 2.52, 7.978], [6.594, 1.3, 9.039], [6.242, 6.45, 7.618], [2.001, 2.831, 9.78], [8.523, 5.543, 8.597], [10.049, 6.534, 13.068], [10.264, 0.127, 6.418], [8.059, 0.9, 9.596], [0.35, 2.482, 12.04], [7.588, 9.918, 14.299], [6.195, 6.385, 12.525], [7.205, 8.794, 11.747], [9.132, 2.937, 6.082], [0.816, 5.0, 6.006], [6.099, 10.469, 8.228], [2.328, 7.787, 10.474], [6.217, 2.586, 6.352], [9.75, 4.507, 8.471], [2.45, 5.29, 10.383], [9.269, 3.171, 7.686], [0.504, 5.069, 7.604], [4.152, 6.164, 6.294], [0.719, 6.55, 5.441], [4.046, 9.532, 10.72], [3.755, 4.588, 6.525], [5.703, 2.79, 12.604], [2.544, 9.824, 8.599], [3.454, 4.271, 8.088], [0.753, 6.554, 12.012], [7.463, 6.754, 8.61], [7.53, 6.903, 14.71], [0.108, 1.186, 9.849], [3.888, 0.28, 6.605], [4.923, 3.544, 6.026], [3.279, 8.697, 9.545], [9.679, 10.195, 7.881], [1.391, 0.994, 17.998], [2.705, 2.509, 20.607], [10.479, 2.5, 20.801], [4.109, 7.75, 21.097], [2.737, 0.752, 22.558], [7.989, 0.752, 22.558], [8.099, 2.448, 18.456], [10.104, 5.151, 13.892], [10.473, 5.997, 20.806], [7.983, 4.251, 22.572], [1.754, 9.79, 16.185], [3.696, 7.95, 18.815], [3.549, 2.655, 16.888], [0.101, 2.409, 14.817], [9.356, 4.247, 21.097], [2.733, 4.249, 22.567], [0.298, 0.746, 22.616], [9.756, 5.481, 16.551], [2.696, 5.995, 20.609], [4.683, 6.016, 17.322], [7.946, 5.995, 20.611], [2.899, 6.004, 18.535], [7.956, 2.511, 20.611], [10.479, 9.495, 20.798], [3.849, 0.864, 18.865], [9.267, 7.698, 18.927], [1.446, 2.5, 22.189], [7.986, 7.748, 22.562], [9.418, 2.386, 16.966], [5.544, 7.755, 22.626], [10.171, 5.919, 18.375], [0.069, 0.822, 16.391], [5.159, 10.338, 12.952], [9.136, 4.195, 19.006], [4.109, 4.251, 21.096], [6.698, 2.503, 22.194], [5.225, 9.5, 20.805], [6.862, 0.588, 18.011], [9.116, 0.706, 19.035], [4.399, 9.748, 16.999], [6.42, 8.193, 18.975], [3.849, 4.18, 18.99], [2.256, 7.501, 14.847], [0.294, 7.748, 22.621], [2.39, 2.752, 18.565], [5.549, 0.751, 22.619], [9.361, 7.746, 21.094], [5.542, 4.251, 22.625], [8.55, 8.582, 15.215], [4.115, 0.753, 21.093], [2.734, 7.748, 22.564], [6.693, 6.0, 22.197], [5.23, 2.504, 20.804], [2.721, 9.762, 18.153], [5.222, 6.003, 20.81], [8.076, 9.365, 18.476], [2.703, 9.498, 20.608], [5.407, 7.957, 17.422], [7.082, 0.046, 12.575], [8.071, 1.862, 13.43], [1.445, 9.496, 22.189], [1.326, 7.058, 18.053], [7.955, 9.498, 20.609], [5.22, 1.258, 17.234], [0.291, 4.247, 22.623], [9.366, 0.747, 21.091], [6.696, 9.5, 22.191], [7.186, 8.534, 16.696], [3.263, 5.036, 15.232], [1.442, 5.995, 22.193], [3.218, 6.288, 12.726], [4.772, 4.208, 16.388], [5.625, 2.133, 15.364], [1.37, 4.471, 18.39], [8.032, 3.796, 15.102], [4.835, 7.092, 14.69], [9.939, 1.505, 13.294], [10.209, 7.869, 14.073], [6.673, 2.967, 14.174], [5.844, 4.752, 14.649], [9.715, 4.108, 15.357], [9.408, 9.73, 16.743], [1.465, 9.099, 14.471], [0.018, 10.483, 14.364]]}, "structure_after_r2SCAN": {"cell_angstrom": [10.5, 10.5, 28.0], "elements": "O Si O O Si O O O O O O O Si Si O O Si Si O O Si O O O O O O Si Si O Si Si O Si Si Si O Si O O O Si Si O O O O O Si Si O O Si Si O O O O O O Si O O O O Si O O O O Si O O O O Hf O O Hf O O O O O O O Hf O O O O O O Hf O O O O Hf O O O Hf Hf O O Hf Hf O O O O O O O O Hf O Hf O Hf Hf O Hf O Hf O Hf O Hf Hf O Hf O O Hf O Hf Hf O O Hf O Hf O O O O Ti O Ti O Ti O Ti O", "tags": "111010100010011100000100100111111011000101011111000100100001010010110010122222112211112221212122112212111122211111121222122221212111212122211211111111111111", "positions_angstrom": [[4.425, 3.683, 10.352], [2.092, 6.571, 11.39], [3.53, 1.494, 11.65], [10.174, 3.996, 5.374], [4.782, 2.449, 11.295], [6.128, 1.006, 5.851], [5.889, 1.514, 10.492], [4.032, 7.667, 8.475], [0.287, 7.834, 7.689], [8.171, 8.088, 8.039], [2.465, 9.944, 12.984], [9.475, 1.37, 5.765], [5.433, 10.312, 6.746], [3.052, 4.092, 9.625], [9.692, 9.131, 9.996], [9.127, 0.446, 11.776], [9.619, 8.668, 8.439], [2.504, 10.096, 7.007], [2.319, 4.42, 5.752], [2.261, 8.677, 6.205], [0.765, 8.012, 6.145], [6.947, 6.79, 10.117], [1.303, 0.606, 6.634], [10.314, 9.224, 5.534], [8.597, 6.893, 12.278], [5.412, 8.695, 6.428], [7.575, 3.194, 5.675], [3.096, 6.746, 14.393], [3.762, 10.424, 12.091], [6.022, 3.628, 17.357], [7.189, 7.328, 11.615], [9.405, 0.259, 10.191], [10.171, 3.956, 9.923], [4.936, 7.294, 7.171], [5.949, 6.453, 14.129], [0.566, 2.66, 10.369], [6.409, 2.52, 7.978], [6.594, 1.3, 9.039], [6.242, 6.45, 7.618], [2.02, 2.868, 9.722], [8.523, 5.543, 8.597], [10.039, 6.845, 12.997], [10.264, 0.127, 6.418], [8.079, 0.919, 9.508], [0.429, 2.578, 11.976], [7.782, 9.772, 14.001], [6.078, 6.547, 12.522], [7.057, 8.915, 11.488], [9.132, 2.937, 6.082], [0.816, 5.0, 6.006], [6.099, 10.469, 8.228], [2.334, 7.829, 10.426], [6.217, 2.586, 6.352], [9.75, 4.507, 8.471], [2.399, 5.313, 10.435], [9.269, 3.171, 7.686], [0.504, 5.069, 7.604], [4.152, 6.164, 6.294], [0.719, 6.55, 5.441], [4.058, 9.577, 10.702], [3.755, 4.588, 6.525], [5.544, 3.054, 12.558], [2.544, 9.824, 8.599], [3.454, 4.271, 8.088], [0.553, 6.786, 11.755], [7.463, 6.754, 8.61], [7.226, 7.053, 14.865], [0.135, 1.218, 9.787], [3.888, 0.28, 6.605], [4.923, 3.544, 6.026], [3.304, 8.724, 9.535], [9.679, 10.195, 7.881], [1.088, 1.584, 17.752], [2.383, 3.109, 20.309], [10.157, 3.101, 20.504], [3.787, 8.351, 20.8], [2.415, 1.352, 22.26], [7.667, 1.353, 22.261], [7.817, 3.006, 18.196], [10.33, 5.529, 13.883], [10.151, 6.598, 20.508], [7.661, 4.852, 22.275], [1.485, 10.251, 16.081], [3.363, 8.517, 18.551], [3.404, 3.086, 16.652], [-0.131, 2.8, 14.662], [9.034, 4.848, 20.8], [2.411, 4.85, 22.27], [-0.024, 1.346, 22.319], [9.316, 6.126, 16.268], [2.374, 6.595, 20.312], [4.498, 6.627, 17.246], [7.624, 6.595, 20.314], [2.557, 6.59, 18.204], [7.634, 3.111, 20.314], [10.157, 10.096, 20.501], [3.519, 1.425, 18.643], [8.941, 8.256, 18.628], [1.124, 3.1, 21.892], [7.664, 8.349, 22.265], [9.069, 2.968, 16.638], [5.222, 8.355, 22.329], [9.839, 6.474, 18.094], [-0.24, 1.281, 16.226], [5.14, 10.46, 12.914], [8.836, 4.762, 18.717], [3.787, 4.852, 20.799], [6.376, 3.104, 21.896], [4.903, 10.1, 20.508], [6.544, 1.184, 17.99], [8.901, 1.289, 18.7], [4.108, 10.298, 16.778], [6.122, 8.784, 18.737], [3.588, 4.746, 18.619], [2.173, 7.966, 14.892], [-0.028, 8.349, 22.324], [2.12, 3.281, 18.257], [5.227, 1.352, 22.322], [9.039, 8.347, 20.797], [5.22, 4.852, 22.328], [8.437, 8.573, 15.28], [3.793, 1.354, 20.796], [2.412, 8.348, 22.267], [6.371, 6.601, 21.9], [4.908, 3.104, 20.507], [2.434, 10.313, 17.961], [4.9, 6.603, 20.513], [7.768, 9.96, 18.204], [2.381, 10.099, 20.311], [5.141, 8.531, 17.182], [7.068, 0.104, 12.47], [7.905, 1.957, 13.326], [1.123, 10.096, 21.892], [0.976, 7.619, 17.772], [7.633, 10.099, 20.312], [4.976, 1.68, 16.972], [-0.031, 4.847, 22.326], [9.044, 1.348, 20.794], [6.374, 10.1, 21.894], [6.878, 9.175, 16.439], [2.916, 5.524, 15.432], [1.12, 6.596, 21.896], [2.91, 6.447, 12.796], [4.553, 4.763, 16.504], [5.777, 2.039, 15.181], [1.07, 5.003, 18.091], [7.982, 4.346, 14.365], [4.634, 7.339, 14.566], [9.825, 1.769, 13.171], [10.191, 8.195, 13.977], [6.573, 3.132, 14.036], [5.569, 4.936, 14.696], [9.503, 4.534, 15.192], [9.175, 10.144, 16.536], [1.327, 9.48, 14.374], [-0.048, 10.89, 14.217]]}, "run_times": ["melt and quench of 2 cells with the learned potential PET-MAD, 64 runs (156 atoms): 2,020 to 5,730 s each on 4 vCPUs (AMD EPYC, Intel Xeon).", "r²SCAN relaxation, 128 runs (156 atoms): 102 to 724 s each on 16 vCPUs (AMD EPYC, Intel Xeon).", "HSE06 single point, 4 runs (156 atoms): 364 to 575 s each on 16 vCPUs (AMD EPYC)."]}